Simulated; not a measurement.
{"material": "amorphous Si₀.₇Sr₀.₃O₁.₇ on GaN", "family": "amorphous insulators on GaN and silicon carbide", "design": {"channel": "GaN", "host": "Si", "guest": "Sr", "share": 0.3, "nitrogen": 0}, "what": "one periodic stack of amorphous Si₀.₇Sr₀.₃O₁.₇ and GaN(0001), with two interfaces", "formula": "Ga120Sr13H18N120O82Si30", "method": "Quenched from the melt with the learned potential PET-MAD, and partly relaxed in r²SCAN with the channel's inner planes held. The barriers use this stack's line-up, HSE06 edges for the channel, and dielectric-dependent PBE0 edges for the vibrating glass. The channel is two mirrored halves, whose backs are capped with hydrogen and face each other across a gap.", "check_against_measurements": {"summary": "Barriers for holes were compared with 18 photoemission values from three groups, mostly of simple oxides on GaN. A change of insulator within one group's values was 0.63 eV off, against 1.03 eV for predicting no change, but among the metal oxides alone it was hardly better than predicting no change. Barriers for electrons failed the same check (1.6 eV off, no better than no change), and oxynitrides, the interface's own dipole and the other properties are unchecked.", "properties": {"barrier for holes": {"bar": "missed, with an error in a change of 0.63 eV, where 0.5 was allowed and predicting no change gives 1.03", "least_change_taken_as_resolved": "0.65 eV"}}, "failed": {"barrier for electrons": "an error in a change of 1.63 eV, against a bar of 0.50 and 1.60 for predicting no change"}}, "known_limit": "Against 12 measured cases on GaN and SiC, ten of this method's conduction edges were within about 0.8 eV, as often high as low. MgO's was about 3 eV too low, and that of an oxide of Al and Ti 1.5 eV too high. So a change in the barrier for electrons between insulators was no better than predicting none.", "caveats": ["By our own rule, a cell is partly crystallised if its cations' strongest Bragg peak is over half a perfect crystal's. Glassy ones have 0.15 to 0.4 of it, and some lie between.", "The hybrid's gaps of these glasses can miss those of real films by about 2 eV either way. Silica's is 9.9 eV against a measured 8.9 (Afanas'ev and Stesmans, 2000), and MgO's barriers on GaN are 2.3 eV for holes and 0.1 for electrons, against a measured 1.2 and 2.8 (Supardan and colleagues, 2019)."], "against_photoemission": "This very pair wasn't compared. In the check's SiO₂ on GaN, the barrier for holes is within 0.1 eV of the median of 2 series of measurements (whose values span 1.2 eV). This design may miss by another amount.", "quench_ps": 13.8, "partly_crystallised": false, "strongest_bragg_peak_of_the_cations": 0.217, "barriers_ev": {"electrons": 2.801, "holes": 1.968}, "r2scan_gap_at_one_k_point_ev": 2.041, "largest_force_left_ev_angstrom": 0.032, "structure_from_learned_potential": {"lattice_angstrom": [[9.567, 5.524, 0.0], [-9.567, 5.524, 0.0], [0.0, 0.0, 49.122]], "sites_fractional": [["Ga", 0.0036, 0.5051, 0.5733], ["Ga", 0.1677, 0.833, 0.5739], ["Ga", 0.004, 0.0025, 0.5715], ["Ga", 0.1631, 0.336, 0.5708], ["Ga", 0.3344, 0.6685, 0.5697], ["Ga", 0.3304, 0.1737, 0.5688], ["Ga", 0.5, 0.5057, 0.5691], ["Ga", 0.6675, 0.8351, 0.5679], ["Ga", 0.5026, 0.0006, 0.5724], ["Ga", 0.6609, 0.3354, 0.5718], ["Ga", 0.8325, 0.6708, 0.5731], ["Ga", 0.8334, 0.1669, 0.5727], ["N", 0.1666, 0.6704, 0.5574], ["N", 0.3342, 0.0035, 0.5606], ["N", 0.1641, 0.1692, 0.5565], ["N", 0.3303, 0.4997, 0.5574], ["N", 0.5013, 0.8355, 0.5569], ["N", 0.4982, 0.3376, 0.5568], ["N", 0.6703, 0.6705, 0.5566], ["N", 0.8373, 0.0019, 0.558], ["N", 0.667, 0.1706, 0.559], ["N", 0.8326, 0.5027, 0.5606], ["N", 0.0021, 0.8336, 0.5596], ["N", 0.995, 0.3353, 0.5589], ["Ga", 0.1659, 0.6671, 0.5185], ["Ga", 0.3331, 0.9993, 0.5193], ["Ga", 0.1659, 0.167, 0.5177], ["Ga", 0.3325, 0.4996, 0.5181], ["Ga", 0.4997, 0.8335, 0.5178], ["Ga", 0.5003, 0.334, 0.5177], ["Ga", 0.6679, 0.6671, 0.5176], ["Ga", 0.8348, 0.0011, 0.5183], ["Ga", 0.667, 0.1673, 0.5191], ["Ga", 0.8338, 0.5007, 0.5197], ["Ga", 0.0005, 0.833, 0.5193], ["Ga", 0.9989, 0.3338, 0.519], ["N", 0.0, 0.5, 0.5053], ["N", 0.1667, 0.8333, 0.5053], ["N", 0.0, 0.0, 0.5053], ["N", 0.1667, 0.3333, 0.5053], ["N", 0.3333, 0.6667, 0.5053], ["N", 0.3333, 0.1667, 0.5053], ["N", 0.5, 0.5, 0.5053], ["N", 0.6667, 0.8333, 0.5053], ["N", 0.5, 0.0, 0.5053], ["N", 0.6667, 0.3333, 0.5053], ["N", 0.8333, 0.6667, 0.5053], ["N", 0.8333, 0.1667, 0.5053], ["Ga", 0.0, 0.5, 0.4654], ["Ga", 0.1667, 0.8333, 0.4654], ["Ga", 0.0, 0.0, 0.4654], ["Ga", 0.1667, 0.3333, 0.4654], ["Ga", 0.3333, 0.6667, 0.4654], ["Ga", 0.3333, 0.1667, 0.4654], ["Ga", 0.5, 0.5, 0.4654], ["Ga", 0.6667, 0.8333, 0.4654], ["Ga", 0.5, 0.0, 0.4654], ["Ga", 0.6667, 0.3333, 0.4654], ["Ga", 0.8333, 0.6667, 0.4654], ["Ga", 0.8333, 0.1667, 0.4654], ["N", 0.1667, 0.6667, 0.4524], ["N", 0.3333, 1.0, 0.4524], ["N", 0.1667, 0.1667, 0.4524], ["N", 0.3333, 0.5, 0.4524], ["N", 0.5, 0.8333, 0.4524], ["N", 0.5, 0.3333, 0.4524], ["N", 0.6667, 0.6667, 0.4524], ["N", 0.8333, 1.0, 0.4524], ["N", 0.6667, 0.1667, 0.4524], ["N", 0.8333, 0.5, 0.4524], ["N", 0.0, 0.8333, 0.4524], ["N", 1.0, 0.3333, 0.4524], ["Ga", 0.1667, 0.6667, 0.4126], ["Ga", 0.3333, 1.0, 0.4126], ["Ga", 0.1667, 0.1667, 0.4126], ["Ga", 0.3333, 0.5, 0.4126], ["Ga", 0.5, 0.8333, 0.4126], ["Ga", 0.5, 0.3333, 0.4126], ["Ga", 0.6667, 0.6667, 0.4126], ["Ga", 0.8333, 1.0, 0.4126], ["Ga", 0.6667, 0.1667, 0.4126], ["Ga", 0.8333, 0.5, 0.4126], ["Ga", 0.0, 0.8333, 0.4126], ["Ga", 1.0, 0.3333, 0.4126], ["N", 0.0, 0.5, 0.3995], ["N", 0.1667, 0.8333, 0.3995], ["N", 0.0, 0.0, 0.3995], ["N", 0.1667, 0.3333, 0.3995], ["N", 0.3333, 0.6667, 0.3995], ["N", 0.3333, 0.1667, 0.3995], ["N", 0.5, 0.5, 0.3995], ["N", 0.6667, 0.8333, 0.3995], ["N", 0.5, 0.0, 0.3995], ["N", 0.6667, 0.3333, 0.3995], ["N", 0.8333, 0.6667, 0.3995], ["N", 0.8333, 0.1667, 0.3995], ["Ga", 0.0, 0.5, 0.3597], ["Ga", 0.1667, 0.8333, 0.3597], ["Ga", 0.0, 0.0, 0.3597], ["Ga", 0.1667, 0.3333, 0.3597], ["Ga", 0.3333, 0.6667, 0.3597], ["Ga", 0.3333, 0.1667, 0.3597], ["Ga", 0.5, 0.5, 0.3597], ["Ga", 0.6667, 0.8333, 0.3597], ["Ga", 0.5, 0.0, 0.3597], ["Ga", 0.6667, 0.3333, 0.3597], ["Ga", 0.8333, 0.6667, 0.3597], ["Ga", 0.8333, 0.1667, 0.3597], ["N", 0.1667, 0.6667, 0.3467], ["N", 0.3333, 1.0, 0.3467], ["N", 0.1667, 0.1667, 0.3467], ["N", 0.3333, 0.5, 0.3467], ["N", 0.5, 0.8333, 0.3467], ["N", 0.5, 0.3333, 0.3467], ["N", 0.6667, 0.6667, 0.3467], ["N", 0.8333, 1.0, 0.3467], ["N", 0.6667, 0.1667, 0.3467], ["N", 0.8333, 0.5, 0.3467], ["N", 0.0, 0.8333, 0.3467], ["N", 1.0, 0.3333, 0.3467], ["H", 0.3333, 1.0, 0.3259], ["H", 0.1667, 0.1667, 0.3259], ["H", 0.3333, 0.5, 0.3259], ["H", 0.5, 0.8333, 0.3259], ["H", 0.6667, 0.6667, 0.3259], ["H", 0.6667, 0.1667, 0.3259], ["H", 0.8333, 0.5, 0.3259], ["H", 0.0, 0.8333, 0.3259], ["H", 1.0, 0.3333, 0.3259], ["Ga", 0.0017, 0.4992, 0.0025], ["Ga", 0.1675, 0.831, 0.0005], ["Ga", 0.9994, 0.9968, 0.0003], ["Ga", 0.1666, 0.3279, 0.9957], ["Ga", 0.3272, 0.6623, 0.0016], ["Ga", 0.3401, 0.1672, 0.9999], ["Ga", 0.5005, 0.4984, 0.002], ["Ga", 0.6671, 0.8253, 0.0026], ["Ga", 0.5023, 0.9881, 0.9975], ["Ga", 0.6693, 0.3338, 0.0022], ["Ga", 0.8372, 0.6673, 0.0026], ["Ga", 0.8383, 0.1731, 0.9977], ["N", 0.1638, 0.6663, 0.015], ["N", 0.3397, 0.9984, 0.0116], ["N", 0.1696, 0.1634, 0.0119], ["N", 0.3318, 0.4952, 0.0121], ["N", 0.5002, 0.8257, 0.0141], ["N", 0.5026, 0.3338, 0.0141], ["N", 0.6682, 0.6591, 0.0149], ["N", 0.8329, 0.0005, 0.0123], ["N", 0.6641, 0.1625, 0.0115], ["N", 0.8333, 0.4992, 0.0146], ["N", 0.0005, 0.8324, 0.0144], ["N", 0.0056, 0.3332, 0.013], ["Ga", 0.1661, 0.667, 0.0538], ["Ga", 0.3349, 1.0, 0.052], ["Ga", 0.1672, 0.167, 0.052], ["Ga", 0.3319, 0.4986, 0.0524], ["Ga", 0.4998, 0.8328, 0.0532], ["Ga", 0.5002, 0.3333, 0.0535], ["Ga", 0.6668, 0.6655, 0.0541], ["Ga", 0.8339, 0.0011, 0.0524], ["Ga", 0.6663, 0.1649, 0.052], ["Ga", 0.8335, 0.5001, 0.0539], ["Ga", 0.0006, 0.8338, 0.0535], ["Ga", 0.0012, 0.3326, 0.0524], ["N", 0.0, 0.5, 0.0659], ["N", 0.1667, 0.8333, 0.0659], ["N", 0.0, 0.0, 0.0659], ["N", 0.1667, 0.3333, 0.0659], ["N", 0.3333, 0.6667, 0.0659], ["N", 0.3333, 0.1667, 0.0659], ["N", 0.5, 0.5, 0.0659], ["N", 0.6667, 0.8333, 0.0659], ["N", 0.5, 0.0, 0.0659], ["N", 0.6667, 0.3333, 0.0659], ["N", 0.8333, 0.6667, 0.0659], ["N", 0.8333, 0.1667, 0.0659], ["Ga", 0.0, 0.5, 0.1057], ["Ga", 0.1667, 0.8333, 0.1057], ["Ga", 0.0, 0.0, 0.1057], ["Ga", 0.1667, 0.3333, 0.1057], ["Ga", 0.3333, 0.6667, 0.1057], ["Ga", 0.3333, 0.1667, 0.1057], ["Ga", 0.5, 0.5, 0.1057], ["Ga", 0.6667, 0.8333, 0.1057], ["Ga", 0.5, 0.0, 0.1057], ["Ga", 0.6667, 0.3333, 0.1057], ["Ga", 0.8333, 0.6667, 0.1057], ["Ga", 0.8333, 0.1667, 0.1057], ["N", 0.1667, 0.6667, 0.1188], ["N", 0.3333, 1.0, 0.1188], ["N", 0.1667, 0.1667, 0.1188], ["N", 0.3333, 0.5, 0.1188], ["N", 0.5, 0.8333, 0.1188], ["N", 0.5, 0.3333, 0.1188], ["N", 0.6667, 0.6667, 0.1188], ["N", 0.8333, 1.0, 0.1188], ["N", 0.6667, 0.1667, 0.1188], ["N", 0.8333, 0.5, 0.1188], ["N", 0.0, 0.8333, 0.1188], ["N", 1.0, 0.3333, 0.1188], ["Ga", 0.1667, 0.6667, 0.1586], ["Ga", 0.3333, 1.0, 0.1586], ["Ga", 0.1667, 0.1667, 0.1586], ["Ga", 0.3333, 0.5, 0.1586], ["Ga", 0.5, 0.8333, 0.1586], ["Ga", 0.5, 0.3333, 0.1586], ["Ga", 0.6667, 0.6667, 0.1586], ["Ga", 0.8333, 1.0, 0.1586], ["Ga", 0.6667, 0.1667, 0.1586], ["Ga", 0.8333, 0.5, 0.1586], ["Ga", 0.0, 0.8333, 0.1586], ["Ga", 1.0, 0.3333, 0.1586], ["N", 0.0, 0.5, 0.1716], ["N", 0.1667, 0.8333, 0.1716], ["N", 0.0, 0.0, 0.1716], ["N", 0.1667, 0.3333, 0.1716], ["N", 0.3333, 0.6667, 0.1716], ["N", 0.3333, 0.1667, 0.1716], ["N", 0.5, 0.5, 0.1716], ["N", 0.6667, 0.8333, 0.1716], ["N", 0.5, 0.0, 0.1716], ["N", 0.6667, 0.3333, 0.1716], ["N", 0.8333, 0.6667, 0.1716], ["N", 0.8333, 0.1667, 0.1716], ["Ga", 0.0, 0.5, 0.2115], ["Ga", 0.1667, 0.8333, 0.2115], ["Ga", 0.0, 0.0, 0.2115], ["Ga", 0.1667, 0.3333, 0.2115], ["Ga", 0.3333, 0.6667, 0.2115], ["Ga", 0.3333, 0.1667, 0.2115], ["Ga", 0.5, 0.5, 0.2115], ["Ga", 0.6667, 0.8333, 0.2115], ["Ga", 0.5, 0.0, 0.2115], ["Ga", 0.6667, 0.3333, 0.2115], ["Ga", 0.8333, 0.6667, 0.2115], ["Ga", 0.8333, 0.1667, 0.2115], ["N", 0.1667, 0.6667, 0.2245], ["N", 0.3333, 1.0, 0.2245], ["N", 0.1667, 0.1667, 0.2245], ["N", 0.3333, 0.5, 0.2245], ["N", 0.5, 0.8333, 0.2245], ["N", 0.5, 0.3333, 0.2245], ["N", 0.6667, 0.6667, 0.2245], ["N", 0.8333, 1.0, 0.2245], ["N", 0.6667, 0.1667, 0.2245], ["N", 0.8333, 0.5, 0.2245], ["N", 0.0, 0.8333, 0.2245], ["N", 1.0, 0.3333, 0.2245], ["H", 0.3333, 1.0, 0.2453], ["H", 0.1667, 0.1667, 0.2453], ["H", 0.3333, 0.5, 0.2453], ["H", 0.5, 0.8333, 0.2453], ["H", 0.6667, 0.6667, 0.2453], ["H", 0.6667, 0.1667, 0.2453], ["H", 0.8333, 0.5, 0.2453], ["H", 0.0, 0.8333, 0.2453], ["H", 1.0, 0.3333, 0.2453], ["O", 0.1731, 0.8088, 0.612], ["Si", 0.4963, 0.518, 0.6655], ["O", 0.3957, 0.2193, 0.9638], ["O", 0.5569, 0.2136, 0.6869], ["O", 0.5241, 0.501, 0.961], ["Sr", 0.1677, 0.1446, 0.9284], ["Si", 0.0323, 0.7407, 0.7266], ["O", 0.035, 0.8742, 0.9184], ["O", 0.019, 0.4651, 0.8719], ["O", 0.1641, 0.3117, 0.9593], ["Si", 0.4345, 0.1944, 0.8463], ["Si", 0.2589, 0.7209, 0.8279], ["Sr", 0.284, 0.9007, 0.8831], ["O", 0.151, 0.2109, 0.8175], ["O", 0.1905, 0.4095, 0.7854], ["Si", 0.4154, 0.0939, 0.6703], ["Si", 0.6583, 0.681, 0.619], ["O", 0.6667, 0.8335, 0.6088], ["Si", 0.6009, 0.6596, 0.9444], ["O", 0.1962, 0.8564, 0.728], ["Si", 0.3989, 0.7829, 0.9455], ["O", 0.1479, 0.1633, 0.6525], ["O", 0.3249, 0.6713, 0.8037], ["O", 0.3248, 0.6761, 0.6061], ["O", 0.1343, 0.3097, 0.8653], ["O", 0.0416, 0.5357, 0.6098], ["O", 0.1362, 0.3043, 0.6072], ["O", 0.2182, 0.5927, 0.7002], ["O", 0.9612, 0.7758, 0.7547], ["O", 0.7279, 0.2714, 0.7282], ["Si", 0.9967, 0.5902, 0.8556], ["O", 0.5097, 0.929, 0.9619], ["O", 0.3242, 0.2288, 0.6064], ["O", 0.3523, 0.809, 0.917], ["O", 0.6858, 0.7772, 0.9675], ["O", 0.6189, 0.6374, 0.8529], ["O", 0.8516, 0.4821, 0.9195], ["Si", 0.0664, 0.2776, 0.8006], ["O", 0.0146, 0.5833, 0.7307], ["Si", 0.013, 0.838, 0.9498], ["Si", 0.8474, 0.0545, 0.8806], ["O", 0.0613, 0.7338, 0.8717], ["O", 0.3096, 0.981, 0.7736], ["O", 0.808, 0.7004, 0.61], ["Si", 0.6691, 0.9836, 0.6199], ["O", 0.8417, 0.1935, 0.9617], ["Sr", 0.8634, 0.1511, 0.7363], ["O", 0.6869, 0.6172, 0.7497], ["O", 0.5869, 0.5161, 0.8033], ["O", 0.2392, 0.6097, 0.7523], ["Si", 0.471, 0.2815, 0.6246], ["Si", 0.5985, 0.1492, 0.7131], ["O", 0.427, 0.9541, 0.6708], ["Si", 0.5421, 0.4988, 0.8357], ["Sr", 0.109, 0.0247, 0.7818], ["Si", 0.8166, 0.7857, 0.7535], ["O", 0.685, 0.6691, 0.9181], ["O", 0.4022, 0.1401, 0.815], ["Si", 0.5535, 0.9264, 0.6768], ["O", 0.6821, 0.3951, 0.9635], ["Si", 0.1552, 0.1836, 0.6206], ["O", 0.6299, 0.6574, 0.6518], ["O", 0.875, 0.6729, 0.961], ["Si", 0.1887, 0.6693, 0.6194], ["Sr", 0.4984, 0.7208, 0.8843], ["O", 0.2819, 0.876, 0.8206], ["Si", 0.3116, 0.6375, 0.6734], ["Sr", 0.7572, 0.9849, 0.9392], ["Sr", 0.7362, 0.9794, 0.8146], ["Sr", 0.0775, 0.8974, 0.6519], ["Si", 0.301, 0.0109, 0.7406], ["O", 0.1497, 0.8497, 0.9642], ["O", 0.5469, 0.0078, 0.8003], ["O", 0.5181, 0.4844, 0.696], ["Sr", 0.0175, 0.3675, 0.9317], ["O", 0.2364, 0.1127, 0.7404], ["O", 0.8522, 0.2002, 0.8678], ["O", 0.2843, 0.6724, 0.9664], ["O", 0.8098, 0.1144, 0.6088], ["O", 0.345, 0.5153, 0.6637], ["O", 0.485, 0.118, 0.8663], ["Si", 0.4012, 0.0011, 0.8014], ["O", 0.8789, 0.9791, 0.8558], ["O", 0.4713, 0.3801, 0.6486], ["O", 0.2201, 0.6728, 0.6523], ["O", 0.2733, 0.062, 0.684], ["O", 0.8444, 0.9238, 0.7396], ["O", 0.6679, 0.9711, 0.6529], ["O", 0.2877, 0.1847, 0.8587], ["O", 0.9839, 0.9594, 0.9632], ["O", 0.5169, 0.3356, 0.9171], ["O", 0.4803, 0.6954, 0.9357], ["O", 0.4567, 0.5985, 0.7711], ["Sr", 0.2512, 0.2619, 0.6971], ["O", 0.8325, 0.5269, 0.8536], ["Si", 0.1289, 0.5269, 0.7275], ["O", 0.4586, 0.0666, 0.7309], ["Si", 0.0002, 0.328, 0.8567], ["O", 0.6387, 0.0289, 0.703], ["O", 0.6106, 0.3362, 0.6075], ["O", 0.9639, 0.4957, 0.9662], ["O", 0.7401, 0.7797, 0.785], ["O", 0.5327, 0.9801, 0.6082], ["Si", 0.6065, 0.618, 0.7785], ["Si", 0.238, 0.2867, 0.8452], ["Si", 0.8462, 0.5131, 0.9502], ["O", 0.432, 0.1352, 0.6388], ["O", 0.0685, 0.3625, 0.7272], ["O", 0.058, 0.0255, 0.6079], ["O", 0.3703, 0.4375, 0.8378], ["O", 0.3356, 0.7365, 0.8562], ["O", 0.5496, 0.3622, 0.8467], ["O", 0.9539, 0.1188, 0.9069], ["Si", 0.3009, 0.5721, 0.7781], ["O", 0.5242, 0.554, 0.605], ["O", 0.0906, 0.6131, 0.828], ["Sr", 0.6954, 0.3338, 0.8838], ["O", 0.47, 0.7608, 0.6819], ["Si", 0.5225, 0.3531, 0.9485], ["Sr", 0.8509, 0.7445, 0.8793], ["Sr", 0.7292, 0.4892, 0.7092], ["O", 0.6911, 0.9544, 0.892], ["O", 0.9529, 0.1476, 0.7835], ["O", 0.9436, 0.7312, 0.7004], ["O", 0.9902, 0.3219, 0.8237]]}, "structure_after_r2scan": {"lattice_angstrom": [[9.567, 5.524, 0.0], [-9.567, 5.524, 0.0], [0.0, 0.0, 49.122]], "sites_fractional": [["Ga", 0.0028, 0.504, 0.5729], ["Ga", 0.1671, 0.832, 0.5736], ["Ga", 0.0039, 0.0017, 0.5713], ["Ga", 0.1628, 0.335, 0.5706], ["Ga", 0.3339, 0.6677, 0.5693], ["Ga", 0.3304, 0.173, 0.5686], ["Ga", 0.4991, 0.5046, 0.5689], ["Ga", 0.6671, 0.8342, 0.5679], ["Ga", 0.5024, 0.9996, 0.5722], ["Ga", 0.6603, 0.3344, 0.5717], ["Ga", 0.8317, 0.6701, 0.5728], ["Ga", 0.8328, 0.1655, 0.5726], ["N", 0.166, 0.6697, 0.5572], ["N", 0.3342, 0.0028, 0.5604], ["N", 0.1642, 0.1685, 0.5564], ["N", 0.3298, 0.499, 0.5573], ["N", 0.5012, 0.8348, 0.5569], ["N", 0.498, 0.3371, 0.5567], ["N", 0.6696, 0.6699, 0.5565], ["N", 0.8368, 0.0009, 0.558], ["N", 0.6669, 0.1699, 0.559], ["N", 0.8319, 0.5019, 0.5605], ["N", 0.0016, 0.8328, 0.5595], ["N", 0.9946, 0.3341, 0.5588], ["Ga", 0.1659, 0.667, 0.5184], ["Ga", 0.3332, 0.9993, 0.5192], ["Ga", 0.1659, 0.167, 0.5176], ["Ga", 0.3324, 0.4995, 0.518], ["Ga", 0.4998, 0.8335, 0.5177], ["Ga", 0.5002, 0.334, 0.5177], ["Ga", 0.6678, 0.6671, 0.5176], ["Ga", 0.8348, 0.001, 0.5183], ["Ga", 0.667, 0.1673, 0.5191], ["Ga", 0.8336, 0.5006, 0.5196], ["Ga", 0.0004, 0.8329, 0.5193], ["Ga", 0.9988, 0.3336, 0.519], ["N", 0.0, 0.5, 0.5053], ["N", 0.1667, 0.8333, 0.5053], ["N", 0.0, 0.0, 0.5053], ["N", 0.1667, 0.3333, 0.5053], ["N", 0.3333, 0.6667, 0.5053], ["N", 0.3333, 0.1667, 0.5053], ["N", 0.5, 0.5, 0.5053], ["N", 0.6667, 0.8333, 0.5053], ["N", 0.5, 0.0, 0.5053], ["N", 0.6667, 0.3333, 0.5053], ["N", 0.8333, 0.6667, 0.5053], ["N", 0.8333, 0.1667, 0.5053], ["Ga", 0.0, 0.5, 0.4654], ["Ga", 0.1667, 0.8333, 0.4654], ["Ga", 0.0, 0.0, 0.4654], ["Ga", 0.1667, 0.3333, 0.4654], ["Ga", 0.3333, 0.6667, 0.4654], ["Ga", 0.3333, 0.1667, 0.4654], ["Ga", 0.5, 0.5, 0.4654], ["Ga", 0.6667, 0.8333, 0.4654], ["Ga", 0.5, 0.0, 0.4654], ["Ga", 0.6667, 0.3333, 0.4654], ["Ga", 0.8333, 0.6667, 0.4654], ["Ga", 0.8333, 0.1667, 0.4654], ["N", 0.1667, 0.6667, 0.4524], ["N", 0.3333, 1.0, 0.4524], ["N", 0.1667, 0.1667, 0.4524], ["N", 0.3333, 0.5, 0.4524], ["N", 0.5, 0.8333, 0.4524], ["N", 0.5, 0.3333, 0.4524], ["N", 0.6667, 0.6667, 0.4524], ["N", 0.8333, 1.0, 0.4524], ["N", 0.6667, 0.1667, 0.4524], ["N", 0.8333, 0.5, 0.4524], ["N", 0.0, 0.8333, 0.4524], ["N", 1.0, 0.3333, 0.4524], ["Ga", 0.1667, 0.6667, 0.4126], ["Ga", 0.3333, 1.0, 0.4126], ["Ga", 0.1667, 0.1667, 0.4126], ["Ga", 0.3333, 0.5, 0.4126], ["Ga", 0.5, 0.8333, 0.4126], ["Ga", 0.5, 0.3333, 0.4126], ["Ga", 0.6667, 0.6667, 0.4126], ["Ga", 0.8333, 1.0, 0.4126], ["Ga", 0.6667, 0.1667, 0.4126], ["Ga", 0.8333, 0.5, 0.4126], ["Ga", 0.0, 0.8333, 0.4126], ["Ga", 1.0, 0.3333, 0.4126], ["N", 0.0, 0.5, 0.3995], ["N", 0.1667, 0.8333, 0.3995], ["N", 0.0, 0.0, 0.3995], ["N", 0.1667, 0.3333, 0.3995], ["N", 0.3333, 0.6667, 0.3995], ["N", 0.3333, 0.1667, 0.3995], ["N", 0.5, 0.5, 0.3995], ["N", 0.6667, 0.8333, 0.3995], ["N", 0.5, 0.0, 0.3995], ["N", 0.6667, 0.3333, 0.3995], ["N", 0.8333, 0.6667, 0.3995], ["N", 0.8333, 0.1667, 0.3995], ["Ga", 0.0, 0.5, 0.3597], ["Ga", 0.1667, 0.8333, 0.3597], ["Ga", 0.0, 0.0, 0.3597], ["Ga", 0.1667, 0.3333, 0.3597], ["Ga", 0.3333, 0.6667, 0.3597], ["Ga", 0.3333, 0.1667, 0.3597], ["Ga", 0.5, 0.5, 0.3597], ["Ga", 0.6667, 0.8333, 0.3597], ["Ga", 0.5, 0.0, 0.3597], ["Ga", 0.6667, 0.3333, 0.3597], ["Ga", 0.8333, 0.6667, 0.3597], ["Ga", 0.8333, 0.1667, 0.3597], ["N", 0.1667, 0.6667, 0.3467], ["N", 0.3333, 1.0, 0.3467], ["N", 0.1667, 0.1667, 0.3467], ["N", 0.3333, 0.5, 0.3467], ["N", 0.5, 0.8333, 0.3467], ["N", 0.5, 0.3333, 0.3467], ["N", 0.6667, 0.6667, 0.3467], ["N", 0.8333, 1.0, 0.3467], ["N", 0.6667, 0.1667, 0.3467], ["N", 0.8333, 0.5, 0.3467], ["N", 0.0, 0.8333, 0.3467], ["N", 1.0, 0.3333, 0.3467], ["H", 0.3333, 1.0, 0.3259], ["H", 0.1667, 0.1667, 0.3259], ["H", 0.3333, 0.5, 0.3259], ["H", 0.5, 0.8333, 0.3259], ["H", 0.6667, 0.6667, 0.3259], ["H", 0.6667, 0.1667, 0.3259], ["H", 0.8333, 0.5, 0.3259], ["H", 0.0, 0.8333, 0.3259], ["H", 1.0, 0.3333, 0.3259], ["Ga", 0.0011, 0.4996, 0.0023], ["Ga", 0.1673, 0.832, 0.0002], ["Ga", 0.9989, 0.9971, 0.0003], ["Ga", 0.1661, 0.3287, 0.9955], ["Ga", 0.3269, 0.6639, 0.0012], ["Ga", 0.3398, 0.1681, 0.9997], ["Ga", 0.5005, 0.4998, 0.0019], ["Ga", 0.6666, 0.826, 0.0025], ["Ga", 0.5022, 0.989, 0.9973], ["Ga", 0.6685, 0.3344, 0.0022], ["Ga", 0.8368, 0.6678, 0.0026], ["Ga", 0.8373, 0.1733, 0.9974], ["N", 0.1634, 0.667, 0.0147], ["N", 0.3393, 0.9993, 0.0114], ["N", 0.1694, 0.1641, 0.0117], ["N", 0.3318, 0.4967, 0.0118], ["N", 0.4999, 0.8267, 0.0139], ["N", 0.5025, 0.3351, 0.0139], ["N", 0.6682, 0.66, 0.0148], ["N", 0.8325, 0.0008, 0.0122], ["N", 0.6636, 0.1635, 0.0114], ["N", 0.8328, 0.4997, 0.0145], ["N", 0.0003, 0.8327, 0.0143], ["N", 0.0049, 0.3337, 0.0128], ["Ga", 0.166, 0.667, 0.0536], ["Ga", 0.3348, 0.0, 0.0519], ["Ga", 0.1672, 0.1671, 0.0519], ["Ga", 0.3317, 0.4988, 0.0522], ["Ga", 0.4996, 0.8329, 0.0531], ["Ga", 0.5001, 0.3335, 0.0535], ["Ga", 0.6668, 0.6656, 0.054], ["Ga", 0.8338, 0.0012, 0.0523], ["Ga", 0.6661, 0.165, 0.052], ["Ga", 0.8335, 0.5002, 0.0538], ["Ga", 0.0005, 0.8338, 0.0535], ["Ga", 0.0011, 0.3327, 0.0522], ["N", 0.0, 0.5, 0.0659], ["N", 0.1667, 0.8333, 0.0659], ["N", 0.0, 0.0, 0.0659], ["N", 0.1667, 0.3333, 0.0659], ["N", 0.3333, 0.6667, 0.0659], ["N", 0.3333, 0.1667, 0.0659], ["N", 0.5, 0.5, 0.0659], ["N", 0.6667, 0.8333, 0.0659], ["N", 0.5, 0.0, 0.0659], ["N", 0.6667, 0.3333, 0.0659], ["N", 0.8333, 0.6667, 0.0659], ["N", 0.8333, 0.1667, 0.0659], ["Ga", 0.0, 0.5, 0.1057], ["Ga", 0.1667, 0.8333, 0.1057], ["Ga", 0.0, 0.0, 0.1057], ["Ga", 0.1667, 0.3333, 0.1057], ["Ga", 0.3333, 0.6667, 0.1057], ["Ga", 0.3333, 0.1667, 0.1057], ["Ga", 0.5, 0.5, 0.1057], ["Ga", 0.6667, 0.8333, 0.1057], ["Ga", 0.5, 0.0, 0.1057], ["Ga", 0.6667, 0.3333, 0.1057], ["Ga", 0.8333, 0.6667, 0.1057], ["Ga", 0.8333, 0.1667, 0.1057], ["N", 0.1667, 0.6667, 0.1188], ["N", 0.3333, 1.0, 0.1188], ["N", 0.1667, 0.1667, 0.1188], ["N", 0.3333, 0.5, 0.1188], ["N", 0.5, 0.8333, 0.1188], ["N", 0.5, 0.3333, 0.1188], ["N", 0.6667, 0.6667, 0.1188], ["N", 0.8333, 1.0, 0.1188], ["N", 0.6667, 0.1667, 0.1188], ["N", 0.8333, 0.5, 0.1188], ["N", 0.0, 0.8333, 0.1188], ["N", 1.0, 0.3333, 0.1188], ["Ga", 0.1667, 0.6667, 0.1586], ["Ga", 0.3333, 1.0, 0.1586], ["Ga", 0.1667, 0.1667, 0.1586], ["Ga", 0.3333, 0.5, 0.1586], ["Ga", 0.5, 0.8333, 0.1586], ["Ga", 0.5, 0.3333, 0.1586], ["Ga", 0.6667, 0.6667, 0.1586], ["Ga", 0.8333, 1.0, 0.1586], ["Ga", 0.6667, 0.1667, 0.1586], ["Ga", 0.8333, 0.5, 0.1586], ["Ga", 0.0, 0.8333, 0.1586], ["Ga", 1.0, 0.3333, 0.1586], ["N", 0.0, 0.5, 0.1716], ["N", 0.1667, 0.8333, 0.1716], ["N", 0.0, 0.0, 0.1716], ["N", 0.1667, 0.3333, 0.1716], ["N", 0.3333, 0.6667, 0.1716], ["N", 0.3333, 0.1667, 0.1716], ["N", 0.5, 0.5, 0.1716], ["N", 0.6667, 0.8333, 0.1716], ["N", 0.5, 0.0, 0.1716], ["N", 0.6667, 0.3333, 0.1716], ["N", 0.8333, 0.6667, 0.1716], ["N", 0.8333, 0.1667, 0.1716], ["Ga", 0.0, 0.5, 0.2115], ["Ga", 0.1667, 0.8333, 0.2115], ["Ga", 0.0, 0.0, 0.2115], ["Ga", 0.1667, 0.3333, 0.2115], ["Ga", 0.3333, 0.6667, 0.2115], ["Ga", 0.3333, 0.1667, 0.2115], ["Ga", 0.5, 0.5, 0.2115], ["Ga", 0.6667, 0.8333, 0.2115], ["Ga", 0.5, 0.0, 0.2115], ["Ga", 0.6667, 0.3333, 0.2115], ["Ga", 0.8333, 0.6667, 0.2115], ["Ga", 0.8333, 0.1667, 0.2115], ["N", 0.1667, 0.6667, 0.2245], ["N", 0.3333, 1.0, 0.2245], ["N", 0.1667, 0.1667, 0.2245], ["N", 0.3333, 0.5, 0.2245], ["N", 0.5, 0.8333, 0.2245], ["N", 0.5, 0.3333, 0.2245], ["N", 0.6667, 0.6667, 0.2245], ["N", 0.8333, 1.0, 0.2245], ["N", 0.6667, 0.1667, 0.2245], ["N", 0.8333, 0.5, 0.2245], ["N", 0.0, 0.8333, 0.2245], ["N", 1.0, 0.3333, 0.2245], ["H", 0.3333, 1.0, 0.2453], ["H", 0.1667, 0.1667, 0.2453], ["H", 0.3333, 0.5, 0.2453], ["H", 0.5, 0.8333, 0.2453], ["H", 0.6667, 0.6667, 0.2453], ["H", 0.6667, 0.1667, 0.2453], ["H", 0.8333, 0.5, 0.2453], ["H", 0.0, 0.8333, 0.2453], ["H", 1.0, 0.3333, 0.2453], ["O", 0.171, 0.8061, 0.6116], ["Si", 0.4939, 0.5156, 0.6655], ["O", 0.3942, 0.2203, 0.9634], ["O", 0.5526, 0.2087, 0.687], ["O", 0.5235, 0.5027, 0.9607], ["Sr", 0.1682, 0.1444, 0.9283], ["Si", 0.0284, 0.7377, 0.7276], ["O", 0.0315, 0.873, 0.9183], ["O", 0.0245, 0.4825, 0.8707], ["O", 0.1618, 0.312, 0.959], ["Si", 0.4334, 0.2033, 0.846], ["Si", 0.2576, 0.7287, 0.8272], ["Sr", 0.284, 0.9052, 0.8824], ["O", 0.1489, 0.22, 0.8173], ["O", 0.1821, 0.4195, 0.7861], ["Si", 0.4125, 0.0895, 0.6702], ["Si", 0.6558, 0.678, 0.619], ["O", 0.6651, 0.8309, 0.6087], ["Si", 0.5986, 0.6611, 0.9441], ["O", 0.192, 0.855, 0.7284], ["Si", 0.3989, 0.7865, 0.9451], ["O", 0.1485, 0.1626, 0.6523], ["O", 0.3269, 0.6855, 0.8025], ["O", 0.3228, 0.6736, 0.6057], ["O", 0.1388, 0.3251, 0.865], ["O", 0.0405, 0.5332, 0.6094], ["O", 0.1358, 0.3029, 0.6069], ["O", 0.2108, 0.5908, 0.6994], ["O", 0.9583, 0.7756, 0.7554], ["O", 0.7247, 0.2682, 0.7279], ["Si", 0.9964, 0.6016, 0.8539], ["O", 0.5099, 0.9322, 0.9616], ["O", 0.3232, 0.2267, 0.6063], ["O", 0.3539, 0.8133, 0.9165], ["O", 0.6828, 0.7778, 0.9673], ["O", 0.6194, 0.6475, 0.852], ["O", 0.8511, 0.4838, 0.9193], ["Si", 0.0609, 0.2843, 0.801], ["O", 0.0133, 0.5815, 0.7316], ["Si", 0.0112, 0.8378, 0.9496], ["Si", 0.8486, 0.0643, 0.8804], ["O", 0.0607, 0.7497, 0.8684], ["O", 0.3047, 0.9844, 0.7739], ["O", 0.8049, 0.6965, 0.6098], ["Si", 0.667, 0.9806, 0.6199], ["O", 0.839, 0.1914, 0.9614], ["Sr", 0.8647, 0.1541, 0.7358], ["O", 0.6843, 0.6203, 0.7492], ["O", 0.5939, 0.5229, 0.8031], ["O", 0.2454, 0.615, 0.7511], ["Si", 0.4695, 0.2793, 0.6247], ["Si", 0.5943, 0.1448, 0.7133], ["O", 0.4253, 0.9504, 0.6699], ["Si", 0.5442, 0.5071, 0.8351], ["Sr", 0.1048, 0.0321, 0.781], ["Si", 0.8155, 0.7881, 0.753], ["O", 0.6841, 0.6733, 0.9178], ["O", 0.4016, 0.1502, 0.8146], ["Si", 0.5509, 0.9226, 0.6768], ["O", 0.6804, 0.3951, 0.9631], ["Si", 0.1554, 0.1828, 0.6204], ["O", 0.627, 0.6549, 0.6517], ["O", 0.8736, 0.6729, 0.9609], ["Si", 0.1872, 0.6671, 0.6191], ["Sr", 0.4961, 0.7268, 0.8838], ["O", 0.2847, 0.8865, 0.8213], ["Si", 0.3084, 0.6347, 0.6732], ["Sr", 0.7593, 0.9836, 0.9387], ["Sr", 0.7324, 0.9856, 0.8135], ["Sr", 0.0761, 0.8977, 0.6519], ["Si", 0.2972, 0.0096, 0.7407], ["O", 0.1481, 0.8497, 0.9638], ["O", 0.5463, 0.0183, 0.7996], ["O", 0.5145, 0.4801, 0.6959], ["Sr", 0.0117, 0.3636, 0.9314], ["O", 0.2347, 0.1134, 0.7397], ["O", 0.8584, 0.2174, 0.8708], ["O", 0.2842, 0.6761, 0.966], ["O", 0.8079, 0.1115, 0.6087], ["O", 0.3427, 0.5129, 0.6635], ["O", 0.4831, 0.1254, 0.8659], ["Si", 0.4, 0.0102, 0.8015], ["O", 0.8783, 0.9956, 0.8542], ["O", 0.4699, 0.3789, 0.6484], ["O", 0.2188, 0.6703, 0.6518], ["O", 0.2697, 0.0565, 0.6835], ["O", 0.8484, 0.9271, 0.7387], ["O", 0.6651, 0.9663, 0.6528], ["O", 0.2874, 0.1952, 0.8583], ["O", 0.9828, 0.9595, 0.9631], ["O", 0.514, 0.339, 0.9169], ["O", 0.4784, 0.6968, 0.9353], ["O", 0.4522, 0.595, 0.7718], ["Sr", 0.2519, 0.2605, 0.6971], ["O", 0.8315, 0.5348, 0.8527], ["Si", 0.1289, 0.5278, 0.7275], ["O", 0.4543, 0.0623, 0.731], ["Si", 0.0022, 0.3408, 0.8572], ["O", 0.6347, 0.025, 0.703], ["O", 0.6082, 0.3328, 0.6073], ["O", 0.9615, 0.4941, 0.9659], ["O", 0.7367, 0.7856, 0.7839], ["O", 0.5313, 0.9779, 0.608], ["Si", 0.6055, 0.6217, 0.7782], ["Si", 0.239, 0.2978, 0.8446], ["Si", 0.8447, 0.5134, 0.9502], ["O", 0.4301, 0.1329, 0.6388], ["O", 0.0712, 0.3638, 0.7274], ["O", 0.0574, 0.0249, 0.6076], ["O", 0.3722, 0.4461, 0.8361], ["O", 0.3302, 0.7368, 0.8556], ["O", 0.5497, 0.3706, 0.8466], ["O", 0.957, 0.1184, 0.9064], ["Si", 0.2996, 0.5786, 0.7781], ["O", 0.5221, 0.5518, 0.6048], ["O", 0.0887, 0.6222, 0.826], ["Sr", 0.6939, 0.3424, 0.8835], ["O", 0.4669, 0.7569, 0.6821], ["Si", 0.5211, 0.3547, 0.9483], ["Sr", 0.8501, 0.7549, 0.8784], ["Sr", 0.7267, 0.4842, 0.7092], ["O", 0.6926, 0.9614, 0.8916], ["O", 0.95, 0.1547, 0.7833], ["O", 0.9375, 0.7265, 0.7015], ["O", 0.9819, 0.3238, 0.8244]]}, "definitions": "The barrier for holes is the channel's valence edge less the insulator's, and that for electrons is the insulator's conduction edge less the channel's. By our own rule, the glass's valence edge passes over one filled level for every 20 anions, which in oxides usually puts it 0.2 to 0.7 eV under the highest, and with nitrogen can put it further. Its conduction edge passes over up to as many empty levels that are spread over fewer than ten atoms.", "run_times": ["r²SCAN and HSE06 on the channel's crystal (4 atoms): 11 s on 16 vCPUs (Intel Xeon).", "melt, quench and vibrations of the glass with PET-MAD, 6 runs (108 atoms): 1,005 to 2,732 s each on 4 vCPUs (AMD EPYC, Intel Xeon).", "r²SCAN relaxation of the glass in the DFT code, 6 runs (108 atoms): 101 to 425 s each on 16 vCPUs (AMD EPYC, Intel Xeon).", "levels of the glass in the DFT code, once with HSE06 and twice with dielectric-dependent PBE0, 6 runs (108 atoms): 180 to 678 s each on 16 vCPUs (AMD EPYC, Intel Xeon).", "melt and quench of the insulator on the channel with PET-MAD, 10 runs (293 atoms): 996 to 2,122 s each on 16 vCPUs (AMD EPYC, Intel Xeon).", "r²SCAN relaxation of the stack in the DFT code, 10 runs (383 atoms): 360 to 861 s each on 16 vCPUs (AMD EPYC, Intel Xeon)."]}